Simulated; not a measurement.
{"formula": "HfAs2O7", "space_group": "P2_1/c", "property": "point defect", "of": {"defect": "interstitial H"}, "method": {"name": "r²SCAN supercell at one k-point, searched from several starting structures in PBEsol, corrected for its size, and set against HSE06's band edges", "program": "VASP 6.6.1, with our DFT code for the band edges and the permittivity, and pydefect 0.10.1 for the correction"}, "notes": ["Charges from +1 to −1 were calculated, in a supercell of 80 atoms whose images lie 10.2 Å apart. There, at one mean-value k-point, away from Γ, VASP relaxed eleven defect structures with PBEsol, and then, with r²SCAN, the best at each charge that the defect held. A relaxation stops, often at its first step in the second functional, once it is predicted to gain under 4 meV more in the first or 8 meV in the second, and that gain is counted. One that runs out of steps may have up to 50 meV left. The size correction (after Kumagai and Oba) uses a static permittivity of 8.0 to 8.5 by axis.", "Only its likeliest places were calculated, so a lower one may have been missed. Only the nearest neighbours are listed, so longer bonds may be left out. HSE06 often makes so wide a gap too narrow, by a few tenths of an eV or, in the widest, by over 2 eV, so levels may lie further from one edge or both than is given, and one just inside the true gap may be missed. The edges' error also passes into the formation energies of charged states, and of those with a shallow or localised carrier.", "The remaining notes are on the crystal's structure and ground state.", "The gap in r²SCAN is typically 20 to 30% too narrow, by our tests."], "structure": {"cell": {"a": 5.423, "b": 13.27, "c": 10.186, "beta": 121.48}, "sites": [["Hf", "4e", 0.1314, 0.1531, 0.345], ["As", "4e", 0.2828, 0.6865, 0.5653], ["As", "4e", 0.3901, 0.0204, 0.69], ["O", "4e", 0.0191, 0.6768, 0.3828], ["O", "4e", 0.1395, 0.5282, 0.2186], ["O", "4e", 0.1822, 0.7457, 0.1666], ["O", "4e", 0.2676, 0.1197, 0.5729], ["O", "4e", 0.3294, 0.5623, 0.6314], ["O", "4e", 0.4036, 0.2233, 0.9112], ["O", "4e", 0.4621, 0.0665, 0.3649]], "relaxed_in": "r²SCAN", "starting_structure": "a guess, made by putting other elements into another crystal's structure, and relaxing or resizing it with learned potentials"}, "values": {"host_band_gap_eV": 6.24, "stable_charges": [1, -1], "transition_levels": [{"charges": "+1/-1", "above_valence_band_eV": 3.94, "below_conduction_band_eV": 2.31}], "formation_energy_with_fermi_level_at_valence_band_top_eV": {"+1": -2.48, "0": 2.08, "-1": 5.39}, "formation_energy_with_fermi_level_in_mid_gap_eV": 0.64, "growth_for_these_energies": {"favours_the_defect": "most", "chemical_potentials_from_elements_at_0_K_eV": {"H": -0.89}, "in_equilibrium_with": ["solid Hf₂O(AsO₄)₂ (structure by analogy)", "solid As₂O₃ from the Materials Project", "solid Hf(HAsO₄)₂·H₂O (structure by analogy)"]}}, "ground_state": {"method": "r²SCAN", "program": "our DFT code", "energy_above_hull_meV_per_atom": 0, "magnetic_order": "none"}, "notes_on_the_results": {"notes": ["Aligned by the mean electrostatic potential, HSE06's valence-band top lies 0.82 eV below r²SCAN's, and its conduction-band bottom 0.47 eV above r²SCAN's, whose gap is 4.95 eV with the supercell's settings. These values leave out spin–orbit coupling, which hardly changes the ground state's gap. Unless it is said below, a deep level stays put while those edges move, so its depth changes by that edge's shift.", "The level (+1/−1) takes more than one electron at once (negative U), and there the charge 0 lies 0.62 eV higher.", "At a charge of +1, it has 1 O at 1.03 Å. At a charge of −1, it has 1 O at 0.98 Å, and one O atom has moved 1.1 Å towards it.", "From H₂ gas at 1000 K and 1 bar, whatever else that would form, H⁺ costs −2.66 eV with the Fermi level at the valence-band top.", "In r²SCAN the lowest state at a charge of −1 came from the proton's own structure, and lies 0.56 eV below the best from the other starting structures. From +1 to that state the H stays bonded to O, and one As–O bond lengthens from 1.77 to 2.63 Å.", "H is bonded at −1 as it is at +1, so it isn't a hydride there, and the two electrons are on the host.", "H₂ and O₂ are taken as no richer than at 1000 K and 1 bar, and all else is at 0 K. Steam and hydrogen's other gaseous compounds are counted only as solids at 0 K, so in a crystal that hydrogen reduces easily the true formation energy is higher. With the Fermi level less than 2.48 eV above the valence-band top, or less than 0.85 eV below the conduction-band bottom, its energy is below zero, so it would form until it had pushed the Fermi level back."], "on_the_method": {"known_error": "This sort of defect wasn't checked systematically, but donors' levels deeper than 0.1 eV were 0.4 eV from measured ones on average, and anion vacancies' 0.6 eV; formation energies were 0.5 eV off for Schottky and Frenkel pairs, nearly all in halides, and a like calculation of neutral oxygen vacancies was 0.8 eV off."}}, "run_times": {"this_property": ["Our DFT code, r²SCAN single point (40 atoms, 24 k-points): 13 s on 16 vCPUs (AMD EPYC).", "Our DFT code, HSE06 single point (40 atoms, 12 k-points): 2.5 min on 32 vCPUs (AMD EPYC).", "Our DFT code, r²SCAN single point with band energies (40 atoms, 40 k-points, bands at 4 k-points): 18 s on 16 vCPUs (AMD EPYC).", "Our DFT code, r²SCAN DFPT Γ-point phonons, permittivity and Born charges with their ground state (40 atoms, 24 k-points, further k-points of its own for the field's response): 3.9 min on 16 vCPUs (AMD EPYC).", "pydefect, finite-size charge corrections, 12 runs: 2 to 4 s each on 4 vCPUs, summing to 30 s.", "Its runs, timed or not, include those on the perfect crystal, and any on an element, but not those behind its hull of competing phases."]}}